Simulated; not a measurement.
{"formula": "UN2", "space_group": "Fm-3m", "property": "effective masses", "method": {"name": "r²SCAN without spin–orbit coupling or phonons, as the bare bands' conductivity masses, averaged over each edge's carriers at 300 K", "program": "The DFT code and BoltzTraP2 26.3.1", "known_error": "We have no test on f bands, whose masses depend strongly on the functional."}, "notes": ["The distance to the next band is the least at one k-point, among the states within 0.1 eV of the edge.", "In reality an actinide's 5f bands are much changed by spin–orbit coupling and by correlation, which are left out, so the figures for any edge that is made of them are only a rough guide.", "Coordinates of k are in the reciprocal axes of the conventional cell.", "The remaining notes are on the crystal's structure and ground state.", "In our tests against measurement, r²SCAN bound U₂N₃ too strongly, by 0.12 to 0.15 eV per atom, though it had UN's formation energy right."], "values": {"electron_mass_mₑ": 0.91, "electron_density_of_states_mass_mₑ": 4.6, "effective_density_of_conduction_states_at_300_K_per_cm3": 2.5e+20, "conduction_bottom_at": "L", "distance_to_the_next_conduction_band_eV": 0.54, "hole_mass_mₑ": 1.0, "hole_density_of_states_mass_mₑ": 5.3, "effective_density_of_valence_states_at_300_K_per_cm3": 3.1e+20, "valence_top_at": "near k = (0.64, 0.64, 0)", "distance_to_the_next_valence_band_eV": 1.69}, "structure": {"cell": {"a": 5.264}, "sites": [["U", "4a", 0, 0, 0], ["N", "8c", 0.25, 0.25, 0.25]], "relaxed_in": "r²SCAN", "starting_structure": "a measured one from the Crystallography Open Database"}, "ground_state": {"method": "r²SCAN", "program": "dft", "energy_above_hull_meV_per_atom": 0, "magnetic_order": "none"}, "notes_on_the_results": {"notes": ["The remaining notes are on the crystal's structure and ground state.", "At its size, the gap in r²SCAN is typically 20 to 40% too narrow, by our tests, and can be under half the real one."]}, "run_times": {"this_property": ["r²SCAN single point with band energies, 7 runs (3 atoms, 9×9×9 k-mesh): from 3 s (bands at 56 k-points) to 4 s (bands at 320 k-points) on 4 vCPUs (AMD EPYC), summing to 26 s.", "BoltzTraP2, band interpolation and Boltzmann transport (3 atoms, 4 bands, 747 irreducible k-points): 72 s on 4 vCPUs (Intel Xeon).", "Together these used 6.5 vCPU-minutes."]}}